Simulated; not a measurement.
{"fragment": "SiH2CH3", "formula": "SiCH5", "covered_by": "O*, 16 in the cell, or 12.9 a nm²", "face": "tetragonal WSi₂(112)", "about": "Part of a network of reactions for the thermal atomic layer deposition of WSi2 on itself. The slab was cut from the crystal at rev-vdW-DF2's lattice (a = 3.226, c = 7.858 Å), and is 8.4 Å thick, with its lowest 57% of atoms held and Si outermost. In rev-vdW-DF2 it had the lowest surface energy of 19 endings of 9 low-index faces that aren't polar, each in its smallest cell, at chemical potentials midway between those of the film's equilibria with its two neighbouring solids. In rev-vdW-DF2's tests of this slab with Cl, CO and an adatom, a finer k-mesh than the energies' moved an energy of adsorption by up to 0.005 eV (0.3%), a wider cell (where the site was the same) by 0.04 eV (2.4%), and more held layers by 0.09 eV (5.5%), where the percentages are of those energies' mean size. Its outer atoms shift off their symmetric places, in patterns that lie within 0.02 eV a cell of one another. The film is taken to be this form of the crystal, though it may grow in another, or be amorphous.", "method": "Plane-wave PAW DFT in our DFT code. rev-vdW-DF2 made the structures and vibrations, from starts that learned potentials proposed, and r²SCAN+rVV10, optB88-vdW and RPBE are single points on those structures. optB88-vdW is close kin to rev-vdW-DF2, so their agreement shows little. RPBE has no dispersion, so it binds large fragments too weakly, to the slab and to each other. A star marks what is adsorbed. Energies are electronic, with no zero-point energy unless they say so. PET-MAD ran with D3 dispersion. The slab is W24Si60, with its lowest 48 atoms held, in a cell of 1.24 nm² by 27.5 Å, with a dipole correction. Its k-mesh is 2×2 shifted for structures and 3×3 for energies, which are extrapolated from a Gaussian smearing of 0.2 eV. Each energy had a search for lower electronic states. rev-vdW-DF2's also tested for a magnet, and the other methods have spin only where it found one. In a bond or a structure the slab's atoms are marked (s) and the layer's (l), and z is from the slab's highest atom under the layer alone. Atoms count as bonded within 1.22 times the sum of their covalent radii plus 0.1 Å, and hollows of different stacking aren't told apart. Wavenumbers are with the slab held still, so by the reduced mass the stretch of a bond to one of its atoms is too low, by up to about half where that atom is much the lighter. The layer is held still too, so the stretch of a heavy atom's bond to one of its light atoms can be several times too low. The layer's copies are spectators, and whatever the equation names is added to them. Every structure has that same count, which stay whole on the slab but are arranged anew, and its energy is taken against the layer alone, as its own search arranged it, which needn't be the lowest way. What is added can squeeze the spectators into the rest of a small cell, which can cost more than on a wide face at this coverage. Only a metal atom that is added, bare or in a complex, may bond to spectators, and not if one of its ligands is their like. Any other bond to one counts as another species, and so as another step. Whether such a layer would form, or last at a process's temperature, isn't tested here.", "the_layer_alone_in_rev-vdW-DF2": {"copies_by_their_bonds": {"O to 2 Si": 12, "O to 2 Si and 1 W": 3, "O to 1 Si and 1 W": 1}, "copies_under_a_slab_atom": 3, "it_rebuilds_the_face": "It moves atoms of the slab by up to about 1.7 Å."}, "known_errors": ["Against 9 binding energies of H, O and small molecules on Ru, Rh and Ir, derived from measurements, the mean absolute error was 0.33 eV (29% of the mean size) in rev-vdW-DF2, 0.49 (43%) in r²SCAN+rVV10, 0.33 (29%) in optB88-vdW and 0.29 (25%) in RPBE. In rev-vdW-DF2, all of them were too strong. RPBE's error is mostly that of NH₃ and two alkanes, which it binds too weakly or not at all. In rev-vdW-DF2, 7 differences between them of over 0.2 eV (0.61 on average) were 25% off, and 100% had the right sign. So rev-vdW-DF2 missed our pass mark (0.2 eV and 25%, with differences under 50% off and 85% right in sign). Trends between faces are barely tested. No measured case had a halogen, a precursor or a large ligand, or was on Mo or a compound.", "That check is of clean faces. Among spectators only two values were checked, water's binding among O on Ru and CO's barrier to burning among O on Rh (with 0.44 of a layer, against the measured 0.5), and the mean absolute error was 0.18 eV (20% of the mean size) in rev-vdW-DF2, 0.33 (37%) in r²SCAN+rVV10, 0.18 (21%) in optB88-vdW and 0.27 (30%) in RPBE. These are too few for a pass.", "A lower arrangement may exist. A fragment that is no step's reactant has seldom had such a start.", "Of 161 random states and tops on covered faces, a search twice as long from another seed found one lower by over 0.1 eV for 29 (18%), by 1.12 eV at most, and only a higher one for 25. It found one for 1 of the 2 that had none.", "In 14 random cases with no spin in the narrower cells, VASP's r²SCAN+rVV10 gave the saddles' heights over their two ends within 0.008 eV of this program's on average (1.0% of their mean size), and 0.04 eV at worst."], "search": "The learned potential PET-MAD relaxed 124 starts, and then 64 changes to the lowest. Some were set aside, as it bonded to a spectator (28 starts); one of the slab's atoms left its site (6 starts); it broke up (3 starts); two spectators came within bonding distance (1 start). Another learned potential relaxed the lowest again. DFT relaxed 4 of the proposed structures.", "reaction": "CH4(g) + SiH4(g) → SiH2CH3* + 1.5 H2(g)", "its_energy_eV": {"covered": {"rev-vdW-DF2": -0.06, "r²SCAN+rVV10": -0.02, "optB88-vdW": -0.21, "RPBE": 0.75, "range": "0.96 eV, 369% of their mean size (0.19 eV without RPBE)", "signs": "differ, but only by RPBE's"}, "clean": {"rev-vdW-DF2": -0.67, "r²SCAN+rVV10": -0.72, "optB88-vdW": -0.7, "RPBE": -0.2}}, "rise_from_the_clean_face_eV": {"rev-vdW-DF2": 0.61, "r²SCAN+rVV10": 0.71, "optB88-vdW": 0.49, "RPBE": 0.95, "range": "0.46 eV, 67% of their mean size (0.22 eV without RPBE)", "signs": "agree"}, "in_rev-vdW-DF2": {"bonded": "Si to 1 Si", "bonded_on_the_clean_face": "Si to 1 Si", "bonds_to_the_slab_Å": {"Si5–Si(s)": [2.41]}, "own_bonds_Å": {"C1–H2": 1.1, "C1–H3": 1.1, "C1–H4": 1.1, "C1–Si5": 1.87, "Si5–H6": 1.58, "Si5–H7": 1.49}, "bader_charge_e": 0.03, "bader_charges_e": {"C1": -0.75, "H2": 0.03, "H3": 0.06, "H4": 0.04, "Si5": 1.91, "H6": -0.63, "H7": -0.62}, "work_function_eV": {"the_layer_alone": 5.9, "with_it": 5.45}, "wavenumbers_cm-1": "69 104 139 170 214 273 514 627 681 697 836 875 953 1239 1397 1413 1609 2146 2946 3018 3060", "to_the_nearest_spectators_Å": ["H3–O(l) 2.32", "H6–O(l) 2.76", "Si5–O(l) 3.05"], "structure_Å": "C1 0.00 0.00 3.13; H2 0.70 -0.22 3.95; H3 0.30 0.93 2.64; H4 -1.00 0.16 3.57; Si5 -0.09 -1.45 1.96; H6 1.34 -1.61 1.30; H7 -0.24 -2.73 2.73; Si(s) -1.62 -1.35 0.10; O(l) 0.07 2.16 0.68; O(l) 3.90 -0.83 0.64; O(l) 0.61 -4.07 0.56"}, "doubts": ["Some of these results are doubtful; see the notes after them."], "notes_on_the_results": {"doubts": ["SiH2CH3*, with the layer, moves an atom of the slab by about 1.69 Å, so it doesn't simply lie on the face as that was cut.", "In rev-vdW-DF2 1 of 5 starts of SiH2CH3* on the clean face didn't stay as they were. The lowest of those became SiHCH3* + H*, 0.37 eV below the given state, which may be short-lived."]}, "run_times": ["a search for a fragment's layers with the learned potential PET-MAD (113 atoms): 4,256 s on 16 vCPUs (AMD EPYC).", "anneals by molecular dynamics, and relaxations with a learned potential, and not DFT (100 atoms): 118 s on one shared H100.", "relaxations with a learned potential, and not DFT, 2 runs (100 to 107 atoms): 2 s each on one shared H100.", "rev-vdW-DF2 relaxation of a slab in our DFT code, 7 runs (100 to 107 atoms): 112 to 400 s each on 16 vCPUs (AMD EPYC, Intel Xeon).", "rev-vdW-DF2 single point on a slab in our DFT code, with a search for lower electronic states, 4 runs (100 to 107 atoms): 39 to 896 s each on 16 vCPUs (AMD EPYC, Intel Xeon).", "a search for a fragment's poses with the learned potential PET-MAD (91 atoms): 167 s on 16 vCPUs (AMD EPYC).", "a search for a fragment's poses among spectators with the learned potential PET-MAD (107 atoms): 906 s on 16 vCPUs (Intel Xeon).", "r²SCAN+rVV10 single point on a slab in our DFT code, with a search for lower electronic states, 2 runs (100 to 107 atoms): 160 to 163 s each on 16 vCPUs (AMD EPYC).", "optB88-vdW single point on a slab in our DFT code, with a search for lower electronic states, 2 runs (100 to 107 atoms): 50 to 57 s each on 16 vCPUs (AMD EPYC).", "RPBE single point on a slab in our DFT code, with a search for lower electronic states, 2 runs (100 to 107 atoms): 58 to 95 s each on 16 vCPUs (AMD EPYC, Intel Xeon).", "rev-vdW-DF2 force constants of an adsorbate by finite differences in our DFT code, 2 runs (107 atoms): 219 to 790 s each on 16 vCPUs (AMD EPYC, Intel Xeon)."]}